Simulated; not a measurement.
{"formula": "TmMnGe", "space_group": "P-62m", "property": "altermagnetism and spin splitting", "method": {"name": "r²SCAN", "program": "our DFT code", "known_error": "Its classing of a given order agreed with a second analysis for all 137 antiferromagnets in our tests, so it is as sure as the calculated order and structure."}, "notes": ["These values belong to the calculated collinear order, which may well not be the real one, and another order would have others.", "The class leaves out the moments of the 4f electrons that are held in the core, and so holds only while those have no order of their own.", "The remaining notes are on the crystal's structure and ground state.", "A real form can lie above another if it is made at high pressure or temperature. DFT can also misrank two forms, as r²SCAN puts rutile above anatase, and hcp Co above bcc.", "Tm is calculated as trivalent, with its 4f electrons held in the core, so their moment and levels are left out. Its PAW file is pslibrary's, regenerated with an added f projector that was set by agreement with VASP.", "r²SCAN can give a metal moments that are too large, or that the real one lacks, and can choose the wrong order.", "r²SCAN's large moments on Mn made several metals' volumes over 5% too large in our tests."], "caution": "The crystal's structure or ground state is in some doubt; see the notes after the results.", "structure": {"cell": {"a": 6.958, "c": 4.096}, "sites": [["Tm", "3f", 0.416, 0, 0], ["Mn", "3g", 0.7626, 0, 0.5], ["Ge", "1a", 0, 0, 0], ["Ge", "2d", "1/3", "2/3", 0.5]], "relaxed_in": "r²SCAN", "starting_structure": "a measured one from the Crystallography Open Database"}, "values": {"is_altermagnet_without_4f_moments": false, "largest_spin_moment_within_a_sphere_without_4f_moments_μB": 3.75}, "ground_state": {"method": "r²SCAN", "program": "our DFT code", "energy_above_hull_meV_per_atom": 13, "magnetic_order_without_4f_moments": "antiferromagnetic"}, "notes_on_the_results": {"notes": ["In the calculated order, spins are opposed in 2/3 of the Mn–Mn pairs at 2.86 Å and in none at 4.10 Å. The real crystal's pattern can be another.", "It isn't an altermagnet, since a translation takes one spin's atoms to the other's, which makes the two spins' bands the same at every k-point. None of the orders that were searched is one.", "The remaining notes are on the crystal's structure and ground state.", "The crystal lies 13 meV per atom above another structure of this formula, a measured one (COD 1533959) in space group Pnma.", "In its magnetic order, a distortion strains the crystal by up to 1.4% and shifts atoms by up to 0.04 Å, which is averaged out in the structure that is given."]}}